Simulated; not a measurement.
{"formula": "Fr2NaHoCl6", "space_group": "Fm-3m", "property": "refractive index and optical absorption", "method": {"name": "r²SCAN+rVV10 by independent particles, moved to HSE06's gap, without excitons, local fields, phonons or spin–orbit coupling", "program": "our DFT code", "known_error": "We have no test with 4f electrons held in the core, and in our tests on 54 other crystals with direct gaps over 1.2 eV, it missed the refractive index measured below the gap by 3% on average."}, "notes": ["The 4f electrons of Ho are held in the core, so every transition from or to them is missing, and the real crystal can absorb light below these onsets.", "The onsets rest on HSE06's gap, which is too narrow in such halides, and leave out excitons, which lower a real edge and so take back part of that error. In our tests on five, that gap lay from 1.5 eV under the measured edge of absorption to 0.3 above it.", "The remaining notes are on the crystal's structure and ground state.", "Nearly all the compounds of Fr from which the hull is built are copies of like elements' compounds, so a missing competing phase is likelier than usual.", "Ho is calculated as trivalent, with its 4f electrons held in the core, so their moment and levels are left out. Its PAW file is pslibrary's, regenerated with an added f projector that was set by agreement with VASP.", "The gap in r²SCAN+rVV10 is usually too narrow, but the 4f levels that are left out, above all Pr's and Tb's, can really lie inside a wide gap, and make the real one narrower still.", "The ground state's values with spin–orbit coupling are our DFT code's without it, plus the changes that VASP finds in r²SCAN, since our DFT code can't add it with our PAW files that hold 4f electrons in the core."], "caution": "Some of these results are doubtful; see the notes after them.", "values": {"refractive_index_at_long_wavelengths": 1.7, "electronic_permittivity": 2.9, "refractive_index_at_589_nm": 1.72, "abbe_number": 47, "onset_of_direct_absorption_at_1_per_μm_eV": 6.82, "onset_above_band_gap_eV": 0.14, "onset_of_direct_absorption_at_10_per_μm_eV": 6.98, "direct_absorption_at_589_nm_per_μm": 0, "efficiency_of_an_ideal_solar_cell_0.5_μm_thick_by_direct_absorption_percent": 0.0}, "structure": {"cell": {"a": 10.675}, "sites": [["Fr", "8c", 0.25, 0.25, 0.25], ["Na", "4a", 0, 0, 0], ["Ho", "4b", 0.5, 0.5, 0.5], ["Cl", "24e", 0.2558, 0, 0]], "relaxed_in": "r²SCAN+rVV10", "starting_structure": "a guess, made by putting other elements into another crystal's structure, with its cell estimated from like compounds, by learned potentials and a fit to DFT's volumes"}, "ground_state": {"method": "r²SCAN+rVV10", "program": "our DFT code", "energy_above_hull_meV_per_atom": 0, "magnetic_order_without_4f_moments": "none"}, "notes_on_the_results": {"notes": ["Every transition is moved up by 0.90 eV, which makes the least direct gap 6.68 eV, as in HSE06. That is also its band gap.", "The transition across r²SCAN+rVV10's least direct gap, at Γ, is forbidden or nearly so: its Kane energy 2|p|²/m is under 0.01 eV. The first transition at that point whose mean Kane energy is 1 eV or more lies 0.15 eV higher.", "Up to 14 eV, the mean ε₂, smoothed by 0.1 eV, has peaks of 4.4 at 7.4 eV and 4.5 at 10.0 eV.", "Spin–orbit coupling, which is left out, narrows the least direct gap by an estimated 0.09 eV, and may move the onsets by as much."]}, "run_times": {"this_property": ["Our DFT code, HSE06 single point with band energies (10 atoms, 16 k-points, bands at 2 k-points): 55 s on 16 vCPUs (Intel Xeon).", "Our DFT code, r²SCAN+rVV10 single point with independent-particle optics, 2 runs (10 atoms, 4×4×4 k-mesh): 36 s (1 k-point for the optics, 39 empty bands) and 2.6 min (63 empty bands, k·p interpolation between the k-points) on 4 vCPUs (Intel Xeon).", "Together these used 28 vCPU-minutes."]}}